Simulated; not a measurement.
{"formula": "Tl3CmCl6", "space_group": "P2_1/c", "property": "relaxed structure and formation energy", "method": {"name": "r²SCAN+rVV10", "program": "dft", "known_error": "On compounds of Pa to Cm in our tests, with or without rVV10, it missed over 50 measured formation enthalpies by 0.07 to 0.08 eV per atom and 147 volumes by 2.2% on average."}, "notes": ["DFT took every step of the relaxation. No distortion of lower symmetry was looked for, except any that an order of spins or orbitals brings, so the crystal may be unstable against one.", "The values with spin–orbit coupling rest on a further run, with no atom moved and the spins started along c. All the others leave it out. With Pa to Cm we haven't tested the coupling's effect on the formation energy against measurement, and it can differ much between functionals and between programs.", "The hull is built from a list of measured and predicted phases of these elements, in the same method. Most of those were relaxed by a learned potential and then loosely by DFT, which in a few left the potential's cell as it was.", "In our tests the cohesive energies of Th to Cm missed by up to 1 eV per atom.", "Without spin–orbit coupling, which lowers free atoms of Tl, Pb, Bi and Po, the cohesive energy is too high.", "The density takes Cm's mass number as 247.", "A label such as Tl1 counts that element's sites, in the structure's order.", "Our list of phases has no other structure of this formula, so none was compared.", "Nearly all the compounds of Cm from which the hull is built are copies of like elements' compounds, so a missing competing phase is likelier than usual.", "Curium has no stable isotope, so this crystal is radioactive.", "Without spin–orbit coupling, the gap in r²SCAN+rVV10 of a halide of Tl or Pb is typically about 10% too narrow.", "With spin–orbit coupling a gap in r²SCAN+rVV10 is usually too narrow, so it needn't be nearer the real one than the gap without.", "r²SCAN+rVV10 can choose the wrong magnetic order, or give one to a crystal that really has none."], "caution": "Some of these results are doubtful; see the notes after them.", "values": {"formation_energy_eV_per_atom": -1.763, "energy_above_hull_meV_per_atom": 49, "cohesive_energy_eV_per_atom": 3.67, "band_gap_eV": 3.54, "gap_is_direct": false, "least_direct_gap_eV": 3.88, "density_g_per_cm3": 5.72, "volume_Å3_per_atom": 31.16, "magnetic_order": "ferromagnetic", "kind_of_order_is_decided_in_this_method": false, "net_moment_μB_per_formula_unit": 7.0, "formation_energy_with_spin_orbit_eV_per_atom": -1.699, "band_gap_with_spin_orbit_eV": 3.27, "dimensions_of_bonding": 3, "is_polar": false, "nearest_neighbours_Å": {"Cm–Cl": 2.7, "Tl–Cl": 3.08}, "neighbours": {"Tl1": "6 Cl (2 at 3.12, 2 at 3.15 and 2 at 3.17 Å) [TlCl₆ octahedron, angles 78 to 102°]", "Tl2": "7 Cl at 3.08 to 3.49 Å [1 more Cl at 4.06 Å]", "Cm": "6 Cl (4 at 2.70 and 2 at 2.71 Å) [CmCl₆ octahedron]", "Cl1": "1 Cm at 2.71 Å and 4 Tl at 3.15 to 3.49 Å", "Cl2": "1 Cm at 2.70 Å and 3 Tl (1 at 3.17, 1 at 3.23 and 1 at 3.34 Å)", "Cl3": "1 Cm at 2.70 Å and 3 Tl (1 at 3.08, 1 at 3.12 and 1 at 3.20 Å)"}, "lowest_mixture_of_other_formulas": [{"formula": "Tl2CmCl5", "space_group": "Pnma", "share_of_atoms": 0.8, "formation_energy_eV_per_atom": -1.961, "structure_is_by_analogy": true}, {"formula": "TlCl", "space_group": "Pm-3m", "share_of_atoms": 0.2, "formation_energy_eV_per_atom": -1.214, "structure_is_from": "the Materials Project"}], "energy_above_that_mixture_meV_per_atom": 49}, "structure": {"cell": {"a": 7.169, "b": 8.299, "c": 12.126, "beta": 120.24}, "sites": [["Tl", "2a", 0, 0, 0], ["Tl", "4e", 0.1983, 0.0904, 0.7436], ["Cm", "2d", 0.5, 0, 0.5], ["Cl", "4e", 0.137, 0.1578, 0.4541], ["Cl", "4e", 0.2757, 0.721, 0.4215], ["Cl", "4e", 0.4164, 0.067, 0.2612]], "relaxed_in": "r²SCAN+rVV10", "before_relaxation": {"source": "a guess, made by putting other elements into another crystal's structure, with its cell estimated from like compounds, by learned potentials and a fit to DFT's volumes", "space_group": "P2_1/c", "cell": {"a": 7.487, "b": 8.194, "c": 12.904, "beta": 122.92}, "sites": [["Tl", "2a", 0, 0, 0], ["Tl", "4e", 0.2072, 0.0772, 0.7366], ["Cm", "2d", 0.5, 0, 0.5], ["Cl", "4e", 0.1525, 0.1675, 0.4551], ["Cl", "4e", 0.257, 0.7253, 0.4192], ["Cl", "4e", 0.4047, 0.0642, 0.2686]]}}, "notes_on_the_results": {"notes": ["Through its 6 Cl, Tl1 shares faces with 2 Tl, edges with 2 Tl, and corners with 4 Tl (Tl–Cl–Tl 108 to 123°) and 6 Cm. Through its 7 Cl, Tl2 shares a face with 1 Tl, edges with 4 Tl and 3 Cm, and corners with 6 Tl and 1 Cm. Through its 6 Cl, Cm shares edges with 6 Tl, and corners with 8 Tl.", "The formation energy is relative to hcp Tl, antiferromagnetic distorted double hcp Cm and Cl₂ molecules.", "The relaxed crystal is itself among the listed phases, one built by analogy with a form of Tl₃PuCl₆.", "The magnetic order is undecided, since the lowest states are too close to rank with confidence. The spins lie 7.2 Å or more apart and hardly couple, so they would be paramagnetic at all but the lowest temperatures.", "The gap depends on the order: in r²SCAN+rVV10 and on the same k-points, another state, with opposed spins and no net moment, has a gap that is 0.05 eV wider.", "The band gap runs from the top of the valence bands at the zone-boundary point k = (0, 0.5, 0.5) in the majority spin to the bottom of the conduction bands at Γ in the other. The least direct gap within one spin lies at a point near k = (0.11, 0, −0.42). Here k is in the reciprocal axes of the conventional cell."]}, "run_times": {"relaxation_and_ground_state": ["r²SCAN+rVV10 single point, 10 runs (spin-polarised): from 31 s (20 atoms, 24 k-points, light settings) to 72 s (40 atoms, 12 k-points, light settings) on 16 vCPUs, summing to 7.6 min.", "r²SCAN+rVV10 relaxation, 4 runs (20 atoms, spin-polarised): from 79 s (24 k-points, 2 steps) to 5.0 min (18 k-points, 10 steps) on 16 vCPUs (Intel Xeon), summing to 12 min.", "r²SCAN+rVV10 single point with band energies, 4 runs (20 atoms, spin-polarised): from 52 s (12 k-points, bands at 17 k-points) to 2.8 min (72 k-points, bands at 36 k-points) on 16 vCPUs (Intel Xeon), summing to 7.1 min.", "r²SCAN+rVV10+SOC single point with band energies, 2 runs (20 atoms, 12 k-points): 9.4 min (bands at 17 k-points) and 54 min (with a search for the band edges over many further k-points) on 16 vCPUs (Intel Xeon).", "Together these used 24 vCPU-hours."]}}